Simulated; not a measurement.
{"formula": "CoPdO2", "space_group": "R-3m", "property": "relaxed structure and ground state", "method": {"name": "vdW-DF-cx", "program": "VASP 6.6.1", "in_general": "The crystal is relaxed with density functional theory in VASP, a plane-wave PAW code, using vdW-DF-cx, a nonlocal van der Waals functional, with spin. DFT starts from a learned potential's guess (PET-MAD or PET-OMat) where that lies near the starting structure, and from the starting structure too where the guess goes far. A few collinear magnetic orders are tried wherever a moment survives, and the relaxation keeps the starting symmetry unless such an order lowers it. All this is at 0 K, for perfectly ordered crystals, without zero-point energy, spin–orbit coupling or a Hubbard U. VASP gives the energies, forces and stresses, and our own optimiser moves the atoms and the cell, with the stress corrected for the finite cutoff."}, "structure": {"cell": {"a": 2.819, "c": 17.72}, "sites": [["Co", "3a", 0, 0, 0], ["Pd", "3b", 0, 0, 0.5], ["O", "6c", 0, 0, 0.3875]], "relaxed_in": "vdW-DF-cx", "starting_structure": "a calculated one from the Materials Project", "before_relaxation": {"space_group": "R-3m", "cell": {"a": 2.863, "c": 17.873}, "sites": [["Co", "3a", 0, 0, 0], ["Pd", "3b", 0, 0, 0.5], ["O", "6c", 0, 0, 0.3875]]}}, "values": {"volume_Å3_per_atom": 10.16, "density_g_per_cm3": 8.06, "formation_energy_eV_per_atom": -0.949, "band_gap_eV": 0.0, "magnetic_order": "none"}, "notes_on_the_results": {"notes": ["Relaxed CoPdO₂: space group R-3m, 4 atoms in the primitive cell, 10.16 Å³ per atom, 8.06 g/cm³", "Neighbours: Co has 6 O at 1.89 Å [CoO₆ octahedron, angles 84 to 96°]. Pd has 2 O at 1.99 Å (180° apart) and 6 Pd at 2.82 Å. O has 3 Co at 1.89 Å and 1 Pd at 1.99 Å. The shortest Co–Co distance is 2.82 Å and Co–Pd 3.37 Å.", "Formation energy: −0.949 eV per atom, from ferromagnetic hcp Co (space group P6_3/mmc), fcc Pd (space group Fm-3m) and O₂ molecules.", "Magnetism: no moments. No lower state came from starting with parallel or opposed spins.", "Band gap (vdW-DF-cx): none, so it is a metal. The density of states at the Fermi level, averaged over about 0.1 eV, is 0.15 per eV per atom."]}, "run_times": {"this_calculation": ["VASP, vdW-DF-cx single point, 15 runs (light settings): from 22 s (4 atoms, 432 k-points) to 2.0 min (8 atoms, 216 k-points, spin-polarised) on 16 vCPUs, summing to 14 min.", "The learned potential PET-OMat, finite-difference Hessian to precondition DFT's relaxation, 2 runs (4 atoms): 11 s each on 4 vCPUs (AMD EPYC).", "VASP, vdW-DF-cx relaxation, 2 runs (4 atoms, 3 steps): 77 s (578 k-points) and 3.7 min (2,700 k-points) on 16 vCPUs (AMD EPYC).", "VASP, vdW-DF-cx single point with band energies (4 atoms, 1,323 k-points, bands at 267 k-points): 56 s on 16 vCPUs (AMD EPYC).", "Together these used 5.4 vCPU-hours."]}}